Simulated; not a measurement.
{"subject": "4H-SiC with Sb on 0.781% of the Si sites (3.8×10²⁰ cm⁻³)", "series": ["Dopants on 0.781% of the Si sites of 4H-SiC (3.8×10²⁰ cm⁻³)", "Sb on Si in 4H-SiC"], "host": {"name": "4H-SiC", "space_group": "P6_3mc", "conventional_vectors_ang": {"a": [1.539, -2.665, 0.0], "b": [-3.078, 0.0, 0.0], "c": [0.0, 0.0, -10.077]}, "about": "Its lattice was relaxed beforehand in our DFT code, with r²SCAN.", "conduction_edge_at": "M", "valence_edge_at": "Γ"}, "cell": {"about": "One neutral dopant in a periodic cell with the undoped lattice, so the dopants form an ordered array, all of them substitutional, with no pairs, clusters or compensating defects. It doesn't show whether so much can be dissolved, or how much of it would be active in a real sample. In particular, one neutral dopant can't form a negative DX centre by taking another's electron.", "formula": "Si127C128Sb", "nearest_dopants_apart_ang": 12.3, "vectors_ang": [[12.311, 0.0, 0.0], [-6.156, 10.662, 0.0], [0.0, 0.0, 20.154]]}, "structure": {"method": "r²SCAN in VASP 6.6.1 (our patched build), on a k-mesh of 3×3×3, through Γ, with our own optimiser. PBEsol first relaxed 12 starts with no symmetry in a cell of 72 atoms: the dopant on each of the 2 distinct sites, and on the best one or two, with its neighbours moved out or in, with a bond broken in either of two ways, and shaken. r²SCAN then relaxed the lowest few there, each with the symmetry that it nearly had, and the best once more with no symmetry and a bond stretched. The lowest, and up to three others that might be lower at this concentration, were then relaxed in this cell. A form with less symmetry is taken only if it's lower by about 0.03 eV. In r²SCAN, a dopant whose valence differs from the replaced atom's began with a moment, and unless one is given lost it, or was lower without it. A hybrid's own relaxation, which wasn't run, might trap a carrier that this leaves free.", "site": "Si 2b, beside 4 C (hexagonal)", "point_group": "3m", "keeps_the_site's_symmetry": true, "dopant's_move_ang": 0.0, "bonds_ang": ["C 2.062", "C 2.062", "C 2.062", "C 2.070"], "the_replaced_atom's_bonds_ang": ["C 1.886", "C 1.886", "C 1.886", "C 1.895"], "atoms_near_the_dopant_ang": ["Sb 0.000 0.000 0.000", "C 1.682 0.971 -0.693", "C -1.681 0.971 -0.693", "C 0.000 -1.942 -0.693", "C 0.000 0.000 2.070", "Si -1.567 2.714 0.001", "Si 1.567 -2.714 0.001", "Si 3.134 0.000 0.001", "Si 1.567 2.714 0.001", "Si -3.134 0.000 0.001", "Si -1.567 -2.714 0.001", "Si 1.565 0.904 -2.575", "Si -1.565 0.904 -2.575", "Si 0.000 -1.808 -2.575", "Si 1.572 0.908 2.572", "Si -1.572 0.908 2.572", "Si 0.000 -1.815 2.572", "C 0.000 3.552 -0.631", "C 3.076 -1.776 -0.631", "C -3.076 -1.776 -0.631", "C 1.540 -0.889 -3.147", "C -1.540 2.664 1.895", "C 0.000 1.778 -3.147", "C 1.537 -2.666 1.895", "C 3.078 0.002 1.895", "C 1.540 2.664 1.895", "C -3.078 0.002 1.895", "C -1.540 -0.889 -3.147", "C -1.537 -2.666 1.895"], "other_forms": [{"energy_over_it_eV": 0.02, "site": "Si 2a, beside 4 C (quasi-cubic)", "point_group": "3m", "keeps_the_site's_symmetry": true, "dopant's_move_ang": 0.01, "bonds_ang": ["C 2.058", "C 2.058", "C 2.058", "C 2.063"]}], "notes": ["Another site or form lies close, and the other methods might prefer it."]}, "lattice_strain": {"method": "r²SCAN in VASP 6.6.1 (our patched build): the doped cell's stress, less the undoped cell's and corrected for the plane waves' cutoff and the forces left on its atoms, over the host's stiffness. This is the strain that would free the cell, to first order, averaged over the dopant's orientations. It includes the free carriers' own effect. The bands below are at the undoped lattice, and the gap's further change is the undoped host's under this strain, in r²SCAN.", "known_error": "Against measured lattices, for 17 dopants in Si, Ge, diamond, GaAs, GaSb and two oxides, the median error in the strain over the dopants' density was 0.25 Å³, or 9%, with every sign right, which passed our check. In those oxides, Nb's in SrTiO₃ was 1% too large, and Sn's in In₂O₃ 37% too small. It has no layered host.", "mean_linear_strain_percent": 0.119, "by_axis_percent": {"across c": 0.117, "along c": 0.124}, "linear_strain_over_the_dopants'_density_ang3": 3.16, "gap's_further_change_eV": -0.002}, "bands": {"method": "Each method is a self-consistent run in VASP 6.6.1 (our patched build) on the structure above, with a Gaussian smearing of 0.08 eV and no spin–orbit coupling. Our own script unfolds its orbitals by projecting them on the host's Bloch states. A doped cell's band edge is where most of the weight of the host's edge state has gone, so the dopant's own states may lie in the gap beyond it. Where the dopant splits degenerate states, an edge or valley is the mean of those that fold onto one k-point of the cell. Changes are from the same cell with no dopant, and an edge's own shift is against the mean potential at the cores of the host's atoms beyond the dopant's neighbours. A share on an atom is that of the weight within all the atoms' spheres. Carriers count as free where over half of their orbital (or 35%, if that gives a whole number of them) lies on the host's few states nearest the edge, or nearly all on its nearest dozen, and the edge itself holds some. Two filled orbitals that share one such state evenly count as one. The plane waves reach 430 eV, with the PAW files C_GW, Sb_GW and Si_GW. The undoped host's Fermi surface for that many carriers comes from fine k-meshes of its primitive cell, in the same method, at 0 K, and gives the rigid bands' values. The unfolded band's shift and slope at 4 pairs of k-points then give the values with the dopant, and those with the same carriers in a uniform background in its place. Those points lie away from the array's Bragg planes, on HSE06's surface for the nearest of 0.5, 1, 2 or 3 carriers in the cell. An ordered array also slows an orbital just by mixing in the host's states that it folds nearby, as a random alloy wouldn't. So the slope is divided by that which the same mixture of up to 14 of the nearest would have in the rigid bands. The Fermi level and the edges keep the array's repulsion between those states, except among nearly level ones, whose mean is taken. The optical mass is ne²/ε₀ωp², with ωp unscreened, so a measured plasma edge lies lower by about √ε∞. It has no enhancement by phonons. None of these functionals has the carriers' dynamical screening, which narrows a real doped crystal's gap, and only the hybrid has part of their exchange. The array folds host states near the conduction edge onto each other, and the dopant's self-consistent potential mixes them. The scattering potential is the root-mean-square matrix element between those that first become nearly level, about 0.00 eV from the edge and 1.18 Å⁻¹ apart, times the cell's volume. Where a second band is nearly level at the same wavevector, the mean includes the element with it too, which may be zero by symmetry. In the Born approximation the rate of scattering between them goes as its square. It isn't a mobility, and says nothing of scattering between other states. It's left out where the dopant mixes them strongly with further levels.", "known_error": "The masses missed our check against measured plasma energies: for 10 pairs of host and dopant, HSE06's median error was 32%, and the meta-GGAs' 19 to 34%. In HSE06, Mo in In₂O₃ got no mass, and counts as a miss. P in Ge was within 1%, Sn in In₂O₃ about 10% too light, C in GaAs 45% too heavy, and Nb in SrTiO₃ 65% too light. Two labs' masses for Al in ZnO themselves differ by a factor of 1.8. The rise of the absorption edge, or of the Fermi level over the valence edge, missed our check: for 10 donors in oxides and GaN, HSE06's was always above the measured one, by a median of 0.24 eV, or 82%, and the meta-GGAs' by 0.23 to 0.29 eV. It had the right order in 39 of the 41 pairs of one lab's samples that differ by over 0.05 eV. The gap's narrowing by carriers missed our check: for Si in β-Ga₂O₃ and Zn in GaAs, HSE06 gave only about 12% of that inferred from measurements, and the meta-GGAs about 5%. In our tests on F in ZnO and Al in Si, a cutoff of 620 eV with finer grids moved the meta-GGAs' change of gap, Fermi level and mass by at most 1%. For Al in 54 atoms of Si, a finer k-mesh moved HSE06's by 3%, 1% and under 1%. The array's shape matters. For 147 dopants in two shapes of cell, scaled to one concentration, r²SCAN's change of gap differed by a median of 0.012 eV (28% of it), and for one in ten by over 0.04 eV, or more than its own size. Between two shapes of cell, for 120 donors and acceptors in r²SCAN, the dopant's effect on the Fermi level differed by a median of 0.006 eV (2% of its depth), and for one in ten by over 0.04 eV (9%). Its effect on the mass differed by under 4% of the mass for nine in ten.", "r²SCAN, a meta-GGA": {"k_mesh": "3×3×3, through Γ", "spin": "It was run without spin.", "outcome": "Each dopant gives 1 free electron to the host's conduction band, or 3.8×10²⁰ cm⁻³.", "undoped_gap_eV": 2.605, "gap_change_eV": -0.025, "conduction_edge": {"shift_eV": -0.04, "weight_kept_percent": 96, "on_the_dopant_percent": 4.2}, "valence_edge": {"shift_eV": -0.016, "weight_kept_percent": 100, "on_the_dopant_percent": 0.2}, "free_electrons": {"with_the_dopant": {"fermi_level_above_the_conduction_edge_eV": 0.21, "fermi_level_above_the_valence_edge_eV": 2.79, "optical_mass_in_electron_masses": 0.4, "unscreened_plasma_energy_eV": 1.14}, "undoped_in_a_uniform_background": {"gap_change_eV": -0.003, "fermi_level_above_the_conduction_edge_eV": 0.212, "optical_mass_in_electron_masses": 0.406, "unscreened_plasma_energy_eV": 1.13}, "undoped_with_rigid_bands": {"fermi_level_above_the_conduction_edge_eV": 0.212, "optical_mass_in_electron_masses": 0.406, "optical_mass_by_axis": {"across c": 0.388, "along c": 0.446}, "unscreened_plasma_energy_eV": 1.13, "states_at_the_fermi_level_per_eV_cm3": 4e+21}, "rigid_bands'_change_with_spin_orbit_coupling": {"fermi_level's_depth_eV": 0.0, "optical_mass_percent": 0}}, "band_at_the_fermi_surface": {"slope_over_the_undoped_band's": 1.01, "at_each_pair_of_k_points": [1.06, 1.04, 0.98, 1.0], "with_only_the_seven_nearest_put_down_to_the_array": 1.01, "with_the_array's_own_slowing": 0.99, "weight_kept_percent": 90, "on_the_dopant_percent": 4.4, "mostly_in_its_shell": "d", "on_the_replaced_atom_when_undoped_percent": 0.6}, "scattering_potential_for_electrons_eV_ang3": 6.0}, "TASK, a meta-GGA made for band gaps": {"k_mesh": "3×3×3, through Γ", "spin": "It was run without spin.", "outcome": "Each dopant gives 1 free electron to the host's conduction band, or 3.8×10²⁰ cm⁻³.", "undoped_gap_eV": 2.955, "gap_change_eV": -0.031, "conduction_edge": {"shift_eV": -0.047, "weight_kept_percent": 97, "on_the_dopant_percent": 3.9}, "valence_edge": {"shift_eV": -0.016, "weight_kept_percent": 100, "on_the_dopant_percent": 0.2}, "free_electrons": {"with_the_dopant": {"fermi_level_above_the_conduction_edge_eV": 0.242, "fermi_level_above_the_valence_edge_eV": 3.165, "optical_mass_in_electron_masses": 0.387, "unscreened_plasma_energy_eV": 1.16}, "undoped_in_a_uniform_background": {"gap_change_eV": -0.01, "fermi_level_above_the_conduction_edge_eV": 0.246, "optical_mass_in_electron_masses": 0.389, "unscreened_plasma_energy_eV": 1.16}, "undoped_with_rigid_bands": {"fermi_level_above_the_conduction_edge_eV": 0.245, "optical_mass_in_electron_masses": 0.39, "optical_mass_by_axis": {"across c": 0.384, "along c": 0.402}, "unscreened_plasma_energy_eV": 1.16, "states_at_the_fermi_level_per_eV_cm3": 3e+21}}, "band_at_the_fermi_surface": {"slope_over_the_undoped_band's": 1.01, "at_each_pair_of_k_points": [1.03, 1.02, 0.98, 1.0], "with_only_the_seven_nearest_put_down_to_the_array": 1.01, "with_the_array's_own_slowing": 0.99, "weight_kept_percent": 91, "on_the_dopant_percent": 4.3, "mostly_in_its_shell": "d", "on_the_replaced_atom_when_undoped_percent": 0.6}, "scattering_potential_for_electrons_eV_ang3": 3.0}, "LAK, a meta-GGA made for gaps and bonding": {"k_mesh": "3×3×3, through Γ", "spin": "It was run without spin.", "outcome": "Each dopant gives 1 free electron to the host's conduction band, or 3.8×10²⁰ cm⁻³.", "undoped_gap_eV": 3.008, "gap_change_eV": -0.034, "conduction_edge": {"shift_eV": -0.049, "weight_kept_percent": 95, "on_the_dopant_percent": 4.5}, "valence_edge": {"shift_eV": -0.015, "weight_kept_percent": 100, "on_the_dopant_percent": 0.2}, "free_electrons": {"with_the_dopant": {"fermi_level_above_the_conduction_edge_eV": 0.205, "fermi_level_above_the_valence_edge_eV": 3.179, "optical_mass_in_electron_masses": 0.414, "unscreened_plasma_energy_eV": 1.12}, "undoped_in_a_uniform_background": {"gap_change_eV": -0.009, "fermi_level_above_the_conduction_edge_eV": 0.207, "optical_mass_in_electron_masses": 0.42, "unscreened_plasma_energy_eV": 1.11}, "undoped_with_rigid_bands": {"fermi_level_above_the_conduction_edge_eV": 0.207, "optical_mass_in_electron_masses": 0.421, "optical_mass_by_axis": {"across c": 0.405, "along c": 0.457}, "unscreened_plasma_energy_eV": 1.11, "states_at_the_fermi_level_per_eV_cm3": 4e+21}}, "band_at_the_fermi_surface": {"slope_over_the_undoped_band's": 1.02, "at_each_pair_of_k_points": [1.06, 1.04, 0.98, 1.0], "with_only_the_seven_nearest_put_down_to_the_array": 1.02, "with_the_array's_own_slowing": 0.99, "weight_kept_percent": 88, "on_the_dopant_percent": 4.9, "mostly_in_its_shell": "d", "on_the_replaced_atom_when_undoped_percent": 0.6}, "scattering_potential_for_electrons_eV_ang3": 6.0}, "no_result": {"HSE06": "It wasn't run in this cell."}, "agreement": "The methods agree on the number of free carriers. At the undoped lattice the gap narrows in r²SCAN, TASK and LAK. Against the rigid bands', the optical mass changes by no more than 8% in r²SCAN, TASK and LAK."}, "run_times": ["PBEsol relaxation of a doped cell in VASP, 12 runs (72 atoms): 140 to 458 s each on 8 vCPUs (AMD EPYC, Intel Xeon).", "r²SCAN relaxation of a doped cell in VASP, 5 runs (72 to 256 atoms): 467 to 6,879 s each on 32 vCPUs (AMD EPYC, Intel Xeon).", "r²SCAN bands of the doped cell in VASP (256 atoms): 3,260 s on 32 vCPUs (Intel Xeon).", "r²SCAN bands of the undoped cell in VASP (256 atoms): 3,267 s on 32 vCPUs (Intel Xeon).", "r²SCAN bands of the undoped cell with carriers in a uniform background in VASP (256 atoms): 6,161 s on 32 vCPUs (AMD EPYC).", "TASK bands of the doped cell in VASP (256 atoms): 4,078 s on 32 vCPUs (AMD EPYC).", "TASK bands of the undoped cell in VASP (256 atoms): 3,277 s on 32 vCPUs (AMD EPYC).", "TASK bands of the undoped cell with carriers in a uniform background in VASP (256 atoms): 3,029 s on 32 vCPUs (AMD EPYC).", "LAK bands of the doped cell in VASP (256 atoms): 3,397 s on 32 vCPUs (AMD EPYC).", "LAK bands of the undoped cell in VASP (256 atoms): 4,668 s on 32 vCPUs (Intel Xeon).", "LAK bands of the undoped cell with carriers in a uniform background in VASP (256 atoms): 2,923 s on 32 vCPUs (AMD EPYC).", "r²SCAN stress of the doped cell in VASP (256 atoms): 4,202 s on 32 vCPUs (AMD EPYC).", "r²SCAN stress of the undoped cell in VASP (256 atoms): 3,316 s on 32 vCPUs (AMD EPYC)."]}